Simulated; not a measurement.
{"material": "Pt₃In on Ga₂AsSb(001)", "family": "metallic compounds on III–V and II–VI semiconductors", "design": {"semiconductor": "Ga2AsSb", "face": "(001)", "contact": "Pt3In"}, "name": "Pt₃In on Ga₂AsSb(001)", "semiconductor": "Ga2AsSb", "semiconductor_face": "(001)", "contact": "Pt3In", "contact_structure": "relaxed from COD 9009698", "contact_space_group": "Pm-3m", "spin": "none, so any magnetic order is left out", "terminating_element": null, "segregated_element": null, "method": "Periodic cells of alternating semiconductor and contact, each with two interfaces and its own orientation of the contact, which takes the strain. The learned potential PET-MAD chose each cell's endings and arrangement. Our DFT code then relaxed all but the semiconductor's middle in r²SCAN (PAW, 480 eV). A barrier joins r²SCAN's Fermi level to the bulk's HSE06 band edges through the electrostatic potential in that middle, with spin–orbit coupling in the valence edge. It and the interface energy are means of the cell's two interfaces. The interface energy is against the bulk semiconductor and the strained contact, whose strain energy is the learned potential's, at the chemical potentials given, which are in the middle of any range that is left free, and against the pure element for any added atoms. That with no reservoir has each cell at the potentials that favour it least, of those that the two crystals allow with the difference between the two mixed elements held as given. A relaxation has settled once its forces are under 0.12 eV/Å and the next step promises under 0.03 eV, or once they are under 0.35 eV/Å and two steps have gained under 0.03 eV.", "check_against_measurements": {"summary": "This method failed its comparison with measurements on such contacts. Against 47 published barriers of cleanly laid contacts on III–V crystals, nearly all pure metals and two on an antimony-covered face, it was 0.30 eV off (root mean square), and 0.19 eV too low on average. The difference between two contacts on one crystal was 0.22 eV off, which is worse than the 0.17 eV of predicting none, though the difference between two semiconductors under one metal did beat that. These compounds, the ordered alloys and interface energies are unchecked. So these values are this method's, and aren't known to be a real contact's.", "properties": {}}, "notes": ["arsenic's chemical potential is against its layers as r²SCAN relaxed them, which lie much further apart than in grey arsenic", "every interface is clean and at 0 K; the search lets the outer 3 to 4 Å of each crystal mix, which for a reactive metal can take up most or all of the contact, as that may be only 11 Å thick", "the search is short and can miss the lowest arrangement, and the barriers have no image lowering or band bending", "the k-mesh is shifted to leave out the zone's centre, so states at a band's very edge aren't sampled; a negative barrier means that the Fermi level lies in the band, and its size is rough", "VASP supplied the band edges' small steps from the k-mesh to the true extrema, and the spin–orbit shift", "the two mixed elements' chemical potentials differ as the energies of formation of GaAs and GaSb do, or as nearly as the contact allows", "Ga₂AsSb is an ordered crystal, which stands for the alloy with equal parts", "a parent compound's calculated gap is 0.2 to 0.4 eV too narrow, so this crystal's is probably narrower than the real alloy's"], "caution": "Some of these results are doubtful; see the notes after them.", "electron_barrier_eV": 0.23, "hole_barrier_eV": 0.18, "hse06_band_gap_eV": 0.41, "interface_energy_J_per_m2": 0.03, "interface_energy_with_no_reservoir_J_per_m2": 0.28, "values_are": "means over the cells", "cells_without_a_result": 0, "barrier_standard_error_eV": 0.08, "barrier_standard_error_is": "from these cells' scatter", "chemical_potentials_against_the_elements_eV": {"Ga": -0.2, "As": -0.63, "Sb": -0.2, "Pt": -0.29, "In": -0.87}, "cells": [{"contact_face": "(110)", "contact_strains_percent": [4.0, -1.9], "area_angstrom2": 69.7, "formula": "As15Ga38In12Pt42Sb16", "electron_barrier_eV": 0.34, "hole_barrier_eV": 0.07, "interface_energy_J_per_m2": 0.07, "rough_electron_barriers_at_the_semiconductors_upper_and_lower_faces_from_the_field_in_its_middle_eV": [0.52, 0.16], "k_mesh": [4, 2, 1], "largest_force_eV_per_angstrom": 0.097, "relaxation_settled": true, "thickest_mixed_layer_angstrom": 3.3, "contact_atoms": 54, "contact_atoms_over_3.6_angstrom_from_the_semiconductors": 25, "structure_from_the_learned_potential": {"lattice_angstrom": [[4.176, 4.176, 0.0], [-8.351, 8.351, 0.0], [4.974, -1.237, 37.275]], "species": ["Pt", "Pt", "Pt", "Pt", "Pt", "Pt", "In", "In", "In", "Pt", "Pt", "Pt", "Ga", "Ga", "Ga", "Pt", "Pt", "Pt", "Ga", "Pt", "Ga", "Pt", "Sb", "Pt", "Sb", "Sb", "Sb", "Pt", "Ga", "Ga", "Ga", "Ga", "As", "As", "As", "As", "Ga", "Ga", "Ga", "Ga", "Sb", "Sb", "Sb", "Sb", "Ga", "Ga", "Ga", "Ga", "As", "As", "As", "As", "Ga", "Ga", "Ga", "Ga", "Sb", "Sb", "Sb", "Sb", "Ga", "Ga", "Ga", "Ga", "As", "As", "As", "As", "Ga", "Ga", "Ga", "Ga", "Sb", "Sb", "Sb", "Sb", "Ga", "Ga", "Ga", "Ga", "As", "As", "Pt", "As", "Ga", "Ga", "Ga", "Ga", "Pt", "Pt", "Pt", "Pt", "Ga", "Pt", "In", "In", "Pt", "In", "Pt", "Pt", "Pt", "Pt", "Pt", "Pt", "Pt", "In", "In", "In", "Pt", "Pt", "Pt", "Pt", "Pt", "Pt", "Pt", "Pt", "Pt", "In", "In", "In", "Pt", "Pt", "Pt"], "cartesian_positions_angstrom": [[-2.568, 9.785, -15.989], [-2.029, 4.952, -16.019], [0.164, 7.048, -15.997], [0.869, 2.157, -15.98], [2.874, 4.206, -15.972], [-4.634, 7.643, -15.918], [-5.005, 10.08, -14.72], [0.368, 4.656, -14.71], [-2.191, 7.345, -14.569], [-1.534, 2.494, -14.571], [-7.15, 8.111, -14.539], [-4.372, 5.242, -14.396], [3.054, 4.341, -13.443], [0.762, 1.959, -13.349], [-5.1, 7.429, -13.258], [-2.814, 9.814, -13.165], [-1.952, 4.91, -13.124], [0.417, 6.799, -12.888], [-0.798, 8.759, -12.0], [1.005, 4.07, -11.989], [-1.424, 2.836, -11.845], [-4.463, 8.679, -11.181], [-2.442, 6.529, -11.125], [-0.414, 0.641, -11.064], [-3.119, 10.877, -10.739], [1.771, 2.039, -10.428], [0.303, 6.164, -10.221], [-4.792, 6.156, -10.111], [-4.24, 8.206, -8.704], [0.168, 3.832, -8.734], [-4.152, 4.31, -8.695], [-0.051, 0.241, -8.628], [-2.105, 8.313, -7.332], [-6.297, 8.384, -7.282], [2.112, 4.212, -7.214], [-2.029, 4.152, -7.373], [-2.08, 6.238, -5.942], [-6.278, 6.238, -5.935], [-6.253, 10.446, -5.884], [2.081, 6.324, -5.9], [0.0, 6.264, -4.326], [-4.176, 6.264, -4.326], [-4.176, 10.439, -4.326], [0.0, 2.088, -4.326], [-4.176, 4.176, -2.748], [-4.176, 8.351, -2.748], [0.0, 0.0, -2.748], [0.0, 4.176, -2.748], [-2.088, 8.351, -1.374], [-6.264, 8.351, -1.374], [2.088, 4.176, -1.374], [-2.088, 4.176, -1.374], [-2.088, 6.264, 0.0], [-6.264, 6.264, 0.0], [-6.264, 10.439, 0.0], [2.088, 6.264, 0.0], [0.0, 6.264, 1.579], [-4.176, 6.264, 1.579], [-4.176, 10.439, 1.579], [0.0, 2.088, 1.579], [-4.176, 4.176, 3.158], [-4.176, 8.351, 3.158], [0.0, 0.0, 3.158], [0.0, 4.176, 3.158], [-2.088, 8.351, 4.531], [-6.264, 8.351, 4.531], [2.088, 4.176, 4.531], [-2.088, 4.176, 4.531], [-2.116, 6.285, 5.986], [-6.198, 6.234, 5.89], [-6.228, 10.442, 5.896], [2.038, 6.272, 5.893], [-0.014, 2.021, 7.394], [-4.105, 10.435, 7.441], [-4.229, 6.311, 7.626], [0.01, 6.338, 7.597], [0.307, 4.09, 8.94], [-4.818, 8.523, 9.093], [-8.302, 8.324, 9.07], [-3.932, 4.235, 9.301], [-1.682, 3.668, 10.339], [2.207, 3.512, 10.352], [-6.673, 9.378, 10.592], [-3.23, 7.902, 10.879], [-1.45, 6.196, 11.11], [-6.695, 7.247, 11.629], [2.133, 5.633, 11.63], [-4.397, 4.702, 11.723], [-2.57, 9.298, 12.755], [-1.956, 4.365, 12.773], [-4.495, 7.069, 12.799], [0.207, 6.533, 12.861], [0.488, 1.129, 12.863], [-1.491, 1.925, 14.06], [-4.915, 9.638, 14.14], [0.579, 4.103, 14.158], [-7.017, 7.511, 14.17], [-2.164, 6.806, 14.293], [-4.309, 4.719, 14.315], [1.022, 1.678, 15.396], [3.06, 3.698, 15.504], [-1.823, 4.356, 15.609], [-4.609, 7.185, 15.643], [-2.549, 9.249, 15.646], [0.283, 6.462, 15.691], [-4.265, 4.74, 17.071], [-7.061, 7.546, 17.006], [-1.436, 1.934, 16.981], [-2.177, 6.806, 17.084], [-4.983, 9.626, 16.986], [0.625, 4.013, 16.979], [0.275, 6.443, 18.471], [-2.547, 9.254, 18.442], [3.026, 3.693, 18.407], [-1.814, 4.364, 18.442], [-4.625, 7.185, 18.461], [0.952, 1.595, 18.404], [-2.164, 6.807, 19.878], [-4.971, 9.616, 19.834], [0.597, 4.023, 19.824], [-4.26, 4.712, 19.845], [-7.082, 7.507, 19.825], [-1.467, 1.952, 19.832]]}, "structure_relaxed_in_r2scan": {"lattice_angstrom": [[4.176, 4.176, 0.0], [-8.351, 8.351, 0.0], [4.984, -1.222, 37.242]], "species": ["Pt", "Pt", "Pt", "Pt", "Pt", "Pt", "In", "In", "In", "Pt", "Pt", "Pt", "Ga", "Ga", "Ga", "Pt", "Pt", "Pt", "Ga", "Pt", "Ga", "Pt", "Sb", "Pt", "Sb", "Sb", "Sb", "Pt", "Ga", "Ga", "Ga", "Ga", "As", "As", "As", "As", "Ga", "Ga", "Ga", "Ga", "Sb", "Sb", "Sb", "Sb", "Ga", "Ga", "Ga", "Ga", "As", "As", "As", "As", "Ga", "Ga", "Ga", "Ga", "Sb", "Sb", "Sb", "Sb", "Ga", "Ga", "Ga", "Ga", "As", "As", "As", "As", "Ga", "Ga", "Ga", "Ga", "Sb", "Sb", "Sb", "Sb", "Ga", "Ga", "Ga", "Ga", "As", "As", "Pt", "As", "Ga", "Ga", "Ga", "Ga", "Pt", "Pt", "Pt", "Pt", "Ga", "Pt", "In", "In", "Pt", "In", "Pt", "Pt", "Pt", "Pt", "Pt", "Pt", "Pt", "In", "In", "In", "Pt", "Pt", "Pt", "Pt", "Pt", "Pt", "Pt", "Pt", "Pt", "In", "In", "In", "Pt", "Pt", "Pt"], "cartesian_positions_angstrom": [[-2.558, 9.781, -15.953], [-2.03, 4.934, -16.003], [0.171, 7.038, -15.955], [0.854, 2.142, -15.961], [2.882, 4.18, -15.957], [-4.646, 7.608, -15.889], [-5.009, 10.057, -14.702], [0.373, 4.636, -14.735], [-2.204, 7.333, -14.569], [-1.535, 2.472, -14.55], [-7.136, 8.119, -14.499], [-4.353, 5.211, -14.351], [3.081, 4.334, -13.446], [0.77, 1.969, -13.339], [-5.068, 7.399, -13.239], [-2.831, 9.817, -13.143], [-1.918, 4.894, -13.11], [0.406, 6.793, -12.927], [-0.872, 8.707, -11.966], [1.018, 4.112, -12.05], [-1.443, 2.814, -11.841], [-4.525, 8.708, -11.186], [-2.349, 6.485, -11.099], [-0.381, 0.662, -11.061], [-3.159, 10.839, -10.661], [1.755, 2.09, -10.429], [0.379, 6.157, -10.203], [-4.772, 6.189, -10.182], [-4.246, 8.229, -8.733], [0.154, 3.835, -8.697], [-4.188, 4.337, -8.725], [-0.048, 0.22, -8.62], [-2.127, 8.318, -7.332], [-6.29, 8.394, -7.273], [2.122, 4.207, -7.188], [-2.052, 4.174, -7.364], [-2.078, 6.254, -5.932], [-6.281, 6.236, -5.931], [-6.252, 10.441, -5.869], [2.084, 6.339, -5.894], [0.0, 6.264, -4.326], [-4.176, 6.264, -4.326], [-4.176, 10.439, -4.326], [0.0, 2.088, -4.326], [-4.176, 4.176, -2.748], [-4.176, 8.351, -2.748], [0.0, 0.0, -2.748], [0.0, 4.176, -2.748], [-2.088, 8.351, -1.374], [-6.264, 8.351, -1.374], [2.088, 4.176, -1.374], [-2.088, 4.176, -1.374], [-2.088, 6.264, 0.0], [-6.264, 6.264, 0.0], [-6.264, 10.439, 0.0], [2.088, 6.264, 0.0], [0.0, 6.264, 1.579], [-4.176, 6.264, 1.579], [-4.176, 10.439, 1.579], [0.0, 2.088, 1.579], [-4.176, 4.176, 3.158], [-4.176, 8.351, 3.158], [0.0, 0.0, 3.158], [0.0, 4.176, 3.158], [-2.088, 8.351, 4.531], [-6.264, 8.351, 4.531], [2.088, 4.176, 4.531], [-2.088, 4.176, 4.531], [-2.11, 6.283, 5.99], [-6.196, 6.227, 5.891], [-6.222, 10.442, 5.889], [2.04, 6.277, 5.895], [-0.001, 2.032, 7.384], [-4.111, 10.437, 7.438], [-4.227, 6.337, 7.614], [0.015, 6.33, 7.597], [0.317, 4.087, 8.947], [-4.85, 8.525, 9.097], [-8.281, 8.332, 9.056], [-3.953, 4.248, 9.275], [-1.695, 3.703, 10.3], [2.236, 3.56, 10.362], [-6.703, 9.419, 10.6], [-3.242, 7.896, 10.871], [-1.444, 6.192, 11.099], [-6.742, 7.253, 11.596], [2.153, 5.694, 11.621], [-4.408, 4.686, 11.71], [-2.558, 9.303, 12.742], [-1.963, 4.382, 12.784], [-4.547, 7.069, 12.754], [0.202, 6.532, 12.857], [0.474, 1.085, 12.901], [-1.502, 1.928, 14.087], [-4.91, 9.616, 14.154], [0.558, 4.101, 14.165], [-7.015, 7.496, 14.201], [-2.18, 6.805, 14.275], [-4.32, 4.725, 14.345], [1.015, 1.678, 15.408], [3.055, 3.699, 15.492], [-1.835, 4.384, 15.614], [-4.59, 7.174, 15.636], [-2.544, 9.23, 15.645], [0.277, 6.462, 15.682], [-4.265, 4.732, 17.085], [-7.062, 7.545, 16.994], [-1.435, 1.938, 16.984], [-2.169, 6.812, 17.078], [-4.976, 9.626, 16.983], [0.628, 4.019, 16.974], [0.28, 6.452, 18.474], [-2.536, 9.259, 18.444], [3.018, 3.692, 18.403], [-1.815, 4.371, 18.439], [-4.622, 7.178, 18.453], [0.959, 1.597, 18.399], [-2.159, 6.807, 19.864], [-4.97, 9.609, 19.813], [0.598, 4.016, 19.802], [-4.25, 4.709, 19.848], [-7.082, 7.518, 19.794], [-1.465, 1.952, 19.83]]}}, {"contact_face": "(111)", "contact_strains_percent": [4.0, 0.1], "area_angstrom2": 87.2, "formula": "As21Ga46In17Pt53Sb20", "electron_barrier_eV": 0.36, "hole_barrier_eV": 0.05, "interface_energy_J_per_m2": 0.12, "rough_electron_barriers_at_the_semiconductors_upper_and_lower_faces_from_the_field_in_its_middle_eV": [0.42, 0.3], "k_mesh": [6, 2, 1], "largest_force_eV_per_angstrom": 0.058, "relaxation_settled": true, "thickest_mixed_layer_angstrom": 3.0, "contact_atoms": 70, "contact_atoms_over_3.6_angstrom_from_the_semiconductors": 41, "structure_from_the_learned_potential": {"lattice_angstrom": [[4.176, 4.176, 0.0], [-12.527, 8.351, 0.0], [0.915, 0.077, 38.58]], "species": ["In", "In", "In", "Pt", "Pt", "Pt", "Pt", "Pt", "Pt", "Pt", "Pt", "Pt", "Ga", "Ga", "Ga", "Ga", "Pt", "Pt", "In", "In", "Pt", "Pt", "Pt", "Pt", "Ga", "Pt", "Sb", "Sb", "Sb", "Sb", "Pt", "Sb", "As", "Ga", "Ga", "Ga", "Ga", "Ga", "As", "As", "As", "As", "As", "Ga", "Ga", "Ga", "Ga", "Ga", "Sb", "Sb", "Sb", "Sb", "Sb", "Ga", "Ga", "Ga", "Ga", "Ga", "As", "As", "As", "As", "As", "Ga", "Ga", "Ga", "Ga", "Ga", "Sb", "Sb", "Sb", "Sb", "Sb", "Ga", "Ga", "Ga", "Ga", "Ga", "As", "As", "As", "As", "As", "Ga", "Ga", "Ga", "Ga", "Ga", "Sb", "Sb", "Sb", "Sb", "Sb", "Ga", "Ga", "Ga", "Ga", "Ga", "As", "As", "As", "As", "As", "Ga", "Ga", "Ga", "Ga", "Ga", "Ga", "Pt", "Pt", "Pt", "Pt", "Pt", "In", "In", "Pt", "In", "Pt", "Pt", "Pt", "Pt", "Pt", "Pt", "Pt", "Pt", "Pt", "Pt", "Pt", "In", "Pt", "In", "In", "Pt", "Pt", "Pt", "In", "In", "In", "Pt", "Pt", "Pt", "Pt", "Pt", "Pt", "Pt", "Pt", "Pt", "In", "In", "In", "Pt", "Pt", "Pt", "Pt", "Pt", "Pt"], "cartesian_positions_angstrom": [[-10.159, 9.008, -15.364], [-3.167, 2.094, -15.32], [-4.515, 7.71, -15.261], [-7.362, 8.348, -15.421], [-0.344, 1.524, -15.394], [1.724, 3.556, -15.36], [-6.696, 5.612, -15.332], [-1.789, 6.994, -15.276], [-1.088, 4.23, -15.281], [-8.027, 11.172, -15.282], [-5.304, 10.416, -15.256], [-3.899, 4.876, -15.212], [-7.355, 9.636, -13.286], [3.302, 4.565, -13.297], [-2.516, 4.174, -13.125], [-8.711, 6.815, -12.97], [-9.813, 10.535, -13.125], [-6.301, 7.309, -13.107], [-5.645, 4.435, -13.062], [0.221, 3.253, -13.05], [-0.462, 5.966, -12.942], [-3.331, 6.518, -12.871], [-11.011, 7.852, -12.722], [-2.028, 2.083, -11.839], [-4.596, 8.344, -11.69], [-8.804, 8.82, -11.187], [-6.133, 6.034, -10.734], [-10.343, 10.891, -10.6], [-0.077, 6.141, -10.309], [-7.109, 10.755, -10.4], [-8.682, 6.173, -10.317], [-3.133, 6.257, -10.205], [-0.355, 2.02, -10.028], [-4.098, 4.144, -8.74], [-8.397, 8.107, -8.763], [-4.141, 8.47, -8.737], [-0.109, 4.058, -8.616], [-8.373, 12.494, -8.667], [-10.432, 8.389, -7.278], [-2.04, 8.414, -7.328], [-6.271, 8.335, -7.365], [2.045, 4.129, -7.284], [-2.121, 4.159, -7.211], [-6.268, 10.433, -5.948], [-2.087, 6.314, -5.92], [-6.257, 6.299, -5.927], [-10.438, 10.426, -5.888], [-2.093, 2.049, -5.894], [-8.351, 6.264, -4.326], [0.0, 6.264, -4.326], [-4.176, 6.264, -4.326], [-8.351, 10.439, -4.326], [0.0, 2.088, -4.326], [-8.351, 8.351, -2.748], [-4.176, 4.176, -2.748], [-4.176, 8.351, -2.748], [0.0, 0.0, -2.748], [0.0, 4.176, -2.748], [-10.439, 8.351, -1.374], [-2.088, 8.351, -1.374], [-6.264, 8.351, -1.374], [2.088, 4.176, -1.374], [-2.088, 4.176, -1.374], [-6.264, 10.439, 0.0], [-2.088, 6.264, 0.0], [-6.264, 6.264, 0.0], [-10.439, 10.439, 0.0], [-2.088, 2.088, 0.0], [-8.351, 6.264, 1.579], [0.0, 6.264, 1.579], [-4.176, 6.264, 1.579], [-8.351, 10.439, 1.579], [0.0, 2.088, 1.579], [-8.351, 8.351, 3.158], [-4.176, 4.176, 3.158], [-4.176, 8.351, 3.158], [0.0, 0.0, 3.158], [0.0, 4.176, 3.158], [-10.439, 8.351, 4.531], [-2.088, 8.351, 4.531], [-6.264, 8.351, 4.531], [2.088, 4.176, 4.531], [-2.088, 4.176, 4.531], [-6.292, 10.451, 5.918], [-2.136, 6.276, 5.898], [-6.228, 6.252, 5.896], [-10.44, 10.441, 5.944], [-2.06, 2.077, 5.914], [-8.334, 6.28, 7.419], [-0.02, 6.238, 7.41], [-4.185, 6.268, 7.536], [0.001, 2.103, 7.568], [-8.354, 10.426, 7.57], [-4.013, 4.093, 9.026], [-4.29, 8.439, 9.058], [-0.168, 4.25, 9.102], [-8.176, 8.276, 9.101], [0.005, 0.002, 9.178], [-2.095, 8.164, 10.298], [-10.302, 8.06, 10.431], [1.956, 4.47, 10.435], [-6.183, 8.124, 10.602], [-2.16, 4.361, 10.614], [-6.14, 10.18, 11.99], [-2.211, 2.321, 12.032], [-4.824, 4.709, 12.17], [-3.564, 7.755, 12.235], [1.09, 3.208, 12.282], [-9.44, 9.264, 12.322], [-7.634, 9.738, 13.955], [-3.544, 3.425, 13.95], [-0.654, 2.757, 13.954], [-4.856, 9.056, 13.953], [-4.198, 6.183, 14.022], [-1.4, 5.517, 14.078], [-6.973, 6.946, 14.08], [-9.761, 7.534, 14.091], [4.171, 4.154, 14.17], [1.408, 4.923, 14.111], [-2.086, 8.314, 14.194], [2.072, 2.087, 14.211], [-6.488, 8.535, 16.355], [-3.008, 5.061, 16.372], [-0.245, 4.357, 16.396], [-5.773, 5.778, 16.425], [-7.189, 11.306, 16.412], [-0.906, 7.127, 16.44], [-8.551, 6.422, 16.429], [0.451, 1.584, 16.445], [-2.304, 2.326, 16.404], [2.554, 3.706, 16.454], [-3.736, 7.831, 16.407], [-9.242, 9.211, 16.413], [-10.864, 8.738, 18.672], [-5.304, 7.358, 18.695], [0.259, 5.965, 18.707], [-5.999, 10.123, 18.676], [-4.602, 4.574, 18.7], [0.946, 3.198, 18.69], [-8.078, 8.049, 18.69], [-2.525, 6.648, 18.694], [-1.124, 1.121, 18.71], [-8.775, 10.84, 18.678], [-7.368, 5.244, 18.688], [-1.847, 3.894, 18.697], [-7.618, 9.654, 20.962], [-2.04, 8.236, 20.987], [-0.659, 2.749, 20.963], [-6.943, 6.829, 20.939], [-1.356, 5.485, 20.998], [-8.287, 12.446, 20.952], [-4.806, 8.945, 20.949], [-3.438, 3.396, 21.006], [-10.375, 10.353, 20.91], [-9.707, 7.546, 20.959], [-4.116, 6.171, 20.994], [1.463, 4.79, 20.959]]}, "structure_relaxed_in_r2scan": {"lattice_angstrom": [[4.176, 4.176, 0.0], [-12.527, 8.351, 0.0], [0.971, 0.052, 38.572]], "species": ["In", "In", "In", "Pt", "Pt", "Pt", "Pt", "Pt", "Pt", "Pt", "Pt", "Pt", "Ga", "Ga", "Ga", "Ga", "Pt", "Pt", "In", "In", "Pt", "Pt", "Pt", "Pt", "Ga", "Pt", "Sb", "Sb", "Sb", "Sb", "Pt", "Sb", "As", "Ga", "Ga", "Ga", "Ga", "Ga", "As", "As", "As", "As", "As", "Ga", "Ga", "Ga", "Ga", "Ga", "Sb", "Sb", "Sb", "Sb", "Sb", "Ga", "Ga", "Ga", "Ga", "Ga", "As", "As", "As", "As", "As", "Ga", "Ga", "Ga", "Ga", "Ga", "Sb", "Sb", "Sb", "Sb", "Sb", "Ga", "Ga", "Ga", "Ga", "Ga", "As", "As", "As", "As", "As", "Ga", "Ga", "Ga", "Ga", "Ga", "Sb", "Sb", "Sb", "Sb", "Sb", "Ga", "Ga", "Ga", "Ga", "Ga", "As", "As", "As", "As", "As", "Ga", "Ga", "Ga", "Ga", "Ga", "Ga", "Pt", "Pt", "Pt", "Pt", "Pt", "In", "In", "Pt", "In", "Pt", "Pt", "Pt", "Pt", "Pt", "Pt", "Pt", "Pt", "Pt", "Pt", "Pt", "In", "Pt", "In", "In", "Pt", "Pt", "Pt", "In", "In", "In", "Pt", "Pt", "Pt", "Pt", "Pt", "Pt", "Pt", "Pt", "Pt", "In", "In", "In", "Pt", "Pt", "Pt", "Pt", "Pt", "Pt"], "cartesian_positions_angstrom": [[-10.171, 9.002, -15.384], [-3.182, 2.103, -15.357], [-4.545, 7.697, -15.289], [-7.398, 8.341, -15.428], [-0.36, 1.55, -15.385], [1.724, 3.578, -15.375], [-6.72, 5.608, -15.318], [-1.816, 6.998, -15.276], [-1.091, 4.251, -15.289], [-8.058, 11.167, -15.332], [-5.337, 10.394, -15.229], [-3.916, 4.87, -15.204], [-7.32, 9.655, -13.331], [3.287, 4.582, -13.314], [-2.528, 4.154, -13.159], [-8.755, 6.795, -12.951], [-9.797, 10.555, -13.141], [-6.346, 7.311, -13.114], [-5.668, 4.399, -13.05], [0.207, 3.221, -13.084], [-0.437, 5.953, -12.923], [-3.35, 6.491, -12.868], [-11.074, 7.872, -12.672], [-2.04, 2.096, -11.801], [-4.646, 8.329, -11.664], [-8.837, 8.85, -11.186], [-6.142, 6.033, -10.746], [-10.357, 10.925, -10.619], [-0.13, 6.125, -10.275], [-7.124, 10.748, -10.351], [-8.686, 6.175, -10.322], [-3.103, 6.267, -10.197], [-0.347, 2.028, -9.998], [-4.062, 4.154, -8.745], [-8.378, 8.081, -8.76], [-4.127, 8.514, -8.719], [-0.098, 4.047, -8.579], [-8.33, 12.521, -8.644], [-10.403, 8.394, -7.256], [-2.023, 8.421, -7.321], [-6.266, 8.339, -7.355], [2.076, 4.124, -7.276], [-2.113, 4.152, -7.178], [-6.265, 10.432, -5.936], [-2.086, 6.322, -5.913], [-6.256, 6.305, -5.913], [-10.433, 10.433, -5.873], [-2.09, 2.034, -5.882], [-8.351, 6.264, -4.326], [0.0, 6.264, -4.326], [-4.176, 6.264, -4.326], [-8.351, 10.439, -4.326], [0.0, 2.088, -4.326], [-8.351, 8.351, -2.748], [-4.176, 4.176, -2.748], [-4.176, 8.351, -2.748], [0.0, 0.0, -2.748], [0.0, 4.176, -2.748], [-10.439, 8.351, -1.374], [-2.088, 8.351, -1.374], [-6.264, 8.351, -1.374], [2.088, 4.176, -1.374], [-2.088, 4.176, -1.374], [-6.264, 10.439, 0.0], [-2.088, 6.264, 0.0], [-6.264, 6.264, 0.0], [-10.439, 10.439, 0.0], [-2.088, 2.088, 0.0], [-8.351, 6.264, 1.579], [0.0, 6.264, 1.579], [-4.176, 6.264, 1.579], [-8.351, 10.439, 1.579], [0.0, 2.088, 1.579], [-8.351, 8.351, 3.158], [-4.176, 4.176, 3.158], [-4.176, 8.351, 3.158], [0.0, 0.0, 3.158], [0.0, 4.176, 3.158], [-10.439, 8.351, 4.531], [-2.088, 8.351, 4.531], [-6.264, 8.351, 4.531], [2.088, 4.176, 4.531], [-2.088, 4.176, 4.531], [-6.292, 10.454, 5.918], [-2.14, 6.271, 5.896], [-6.218, 6.257, 5.886], [-10.442, 10.438, 5.948], [-2.054, 2.073, 5.909], [-8.322, 6.297, 7.396], [-0.017, 6.236, 7.387], [-4.186, 6.286, 7.538], [0.001, 2.101, 7.564], [-8.357, 10.43, 7.568], [-4.018, 4.088, 8.99], [-4.241, 8.485, 9.048], [-0.164, 4.258, 9.082], [-8.166, 8.275, 9.083], [-0.007, 0.001, 9.168], [-2.074, 8.08, 10.312], [-10.298, 8.055, 10.418], [1.943, 4.506, 10.428], [-6.152, 8.139, 10.568], [-2.166, 4.378, 10.561], [-6.151, 10.16, 11.998], [-2.226, 2.381, 12.023], [-4.83, 4.707, 12.204], [-3.596, 7.709, 12.242], [1.077, 3.206, 12.278], [-9.475, 9.283, 12.307], [-7.673, 9.751, 13.945], [-3.597, 3.397, 13.976], [-0.675, 2.774, 13.967], [-4.86, 9.048, 13.981], [-4.234, 6.193, 14.064], [-1.43, 5.512, 14.104], [-6.998, 6.966, 14.089], [-9.783, 7.556, 14.068], [4.146, 4.177, 14.188], [1.392, 4.934, 14.079], [-2.139, 8.324, 14.21], [2.056, 2.082, 14.226], [-6.516, 8.549, 16.364], [-3.031, 5.067, 16.398], [-0.252, 4.368, 16.405], [-5.8, 5.774, 16.445], [-7.185, 11.318, 16.404], [-0.924, 7.136, 16.456], [-8.572, 6.434, 16.422], [0.435, 1.604, 16.462], [-2.323, 2.332, 16.415], [2.533, 3.72, 16.452], [-3.761, 7.83, 16.446], [-9.261, 9.222, 16.426], [-10.854, 8.738, 18.672], [-5.324, 7.349, 18.707], [0.256, 5.972, 18.715], [-6.001, 10.12, 18.662], [-4.602, 4.573, 18.7], [0.955, 3.199, 18.688], [-8.082, 8.035, 18.686], [-2.539, 6.644, 18.704], [-1.123, 1.131, 18.713], [-8.774, 10.851, 18.659], [-7.384, 5.244, 18.688], [-1.834, 3.895, 18.704], [-7.597, 9.623, 20.923], [-2.012, 8.233, 20.974], [-0.627, 2.744, 20.96], [-6.934, 6.805, 20.945], [-1.343, 5.48, 20.991], [-8.262, 12.434, 20.929], [-4.797, 8.937, 20.935], [-3.421, 3.395, 21.001], [-10.348, 10.346, 20.903], [-9.689, 7.526, 20.944], [-4.101, 6.156, 20.997], [1.482, 4.788, 20.944]]}}, {"contact_face": "(100)", "contact_strains_percent": [4.0, 4.0], "area_angstrom2": 87.2, "formula": "As18Ga40In15Pt54Sb20", "electron_barrier_eV": 0.19, "hole_barrier_eV": 0.22, "interface_energy_J_per_m2": -0.12, "rough_electron_barriers_at_the_semiconductors_upper_and_lower_faces_from_the_field_in_its_middle_eV": [0.01, 0.37], "depth_of_the_deepest_atom_whose_bonding_differs_from_the_bulks_angstrom": 5.8, "k_mesh": [4, 4, 1], "largest_force_eV_per_angstrom": 0.102, "relaxation_settled": true, "thickest_mixed_layer_angstrom": 2.6, "contact_atoms": 69, "contact_atoms_over_3.6_angstrom_from_the_semiconductors": 30, "structure_from_the_learned_potential": {"lattice_angstrom": [[4.176, 8.351, 0.0], [-8.351, 4.176, 0.0], [-0.943, 2.483, 35.788]], "species": ["In", "Pt", "Pt", "Pt", "In", "Pt", "Pt", "In", "In", "In", "Pt", "Pt", "Pt", "Pt", "Ga", "Pt", "Ga", "Ga", "Ga", "Sb", "Pt", "Ga", "Pt", "Sb", "Sb", "Sb", "Pt", "Pt", "Sb", "Ga", "Ga", "Ga", "Ga", "Ga", "As", "As", "As", "As", "As", "Ga", "Ga", "Ga", "Ga", "Ga", "Sb", "Sb", "Sb", "Sb", "Sb", "Ga", "Ga", "Ga", "Ga", "Ga", "As", "As", "As", "As", "As", "Ga", "Ga", "Ga", "Ga", "Ga", "Sb", "Sb", "Sb", "Sb", "Sb", "Ga", "Ga", "Ga", "Ga", "Ga", "As", "As", "As", "As", "As", "Ga", "Ga", "Ga", "Ga", "Ga", "Pt", "Sb", "Sb", "Sb", "Sb", "Sb", "Ga", "Ga", "Pt", "Pt", "Pt", "As", "Pt", "Pt", "Pt", "Ga", "Pt", "As", "Ga", "As", "Ga", "Pt", "Pt", "In", "In", "In", "Pt", "In", "In", "Pt", "Pt", "Pt", "Pt", "Pt", "Pt", "Pt", "Pt", "Pt", "Pt", "Pt", "Pt", "Pt", "Pt", "In", "In", "In", "In", "In", "Pt", "Pt", "Pt", "Pt", "Pt", "Pt", "Pt", "Pt", "Pt", "Pt", "Pt", "Pt", "Pt", "Pt", "Pt"], "cartesian_positions_angstrom": [[-0.916, 5.544, -15.052], [-0.484, 8.424, -15.068], [-3.819, 6.04, -14.953], [-2.99, 11.751, -14.939], [2.557, 8.049, -14.945], [2.064, 5.014, -14.906], [-1.304, 2.538, -14.899], [-4.258, 2.986, -14.913], [-6.822, 6.203, -14.882], [-3.355, 8.865, -14.844], [0.885, 6.917, -13.11], [-2.011, 7.153, -12.949], [-4.687, 10.453, -12.941], [-5.468, 7.428, -12.866], [0.745, 4.441, -12.73], [-1.682, 4.376, -12.66], [-4.128, 5.355, -12.614], [-0.43, 8.982, -12.628], [-2.551, 11.724, -12.476], [-1.76, 1.837, -12.415], [-4.238, 2.972, -12.117], [-3.563, 8.519, -11.626], [-0.135, 0.389, -11.027], [2.084, 6.855, -10.735], [-6.907, 6.603, -10.658], [-1.648, 6.044, -10.496], [-4.314, 6.351, -10.225], [-3.665, 10.42, -10.131], [-1.018, 10.44, -9.846], [-0.037, 8.152, -8.829], [0.087, 4.23, -8.917], [-4.071, 8.411, -8.687], [-4.26, 4.42, -8.675], [-4.08, 12.332, -8.56], [-6.252, 4.271, -7.156], [2.112, 4.271, -7.352], [2.065, 8.349, -7.341], [-2.067, 4.101, -7.41], [-2.05, 8.241, -7.229], [-2.077, 10.411, -5.907], [-6.278, 6.394, -5.898], [2.086, 6.298, -5.926], [-2.095, 2.074, -5.948], [-2.078, 6.158, -5.923], [-4.176, 2.088, -4.326], [-4.176, 6.264, -4.326], [-4.176, 10.439, -4.326], [0.0, 2.088, -4.326], [0.0, 6.264, -4.326], [-4.176, 4.176, -2.748], [-4.176, 8.351, -2.748], [0.0, 0.0, -2.748], [0.0, 4.176, -2.748], [0.0, 8.351, -2.748], [-6.264, 4.176, -1.374], [2.088, 4.176, -1.374], [2.088, 8.351, -1.374], [-2.088, 4.176, -1.374], [-2.088, 8.351, -1.374], [-2.088, 10.439, 0.0], [-6.264, 6.264, 0.0], [2.088, 6.264, 0.0], [-2.088, 2.088, 0.0], [-2.088, 6.264, 0.0], [-4.176, 2.088, 1.579], [-4.176, 6.264, 1.579], [-4.176, 10.439, 1.579], [0.0, 2.088, 1.579], [0.0, 6.264, 1.579], [-4.176, 4.176, 3.158], [-4.176, 8.351, 3.158], [0.0, 0.0, 3.158], [0.0, 4.176, 3.158], [0.0, 8.351, 3.158], [-6.264, 4.176, 4.531], [2.088, 4.176, 4.531], [2.088, 8.351, 4.531], [-2.088, 4.176, 4.531], [-2.088, 8.351, 4.531], [-2.218, 10.404, 5.912], [-6.171, 6.297, 5.886], [2.124, 6.198, 6.011], [-2.014, 2.1, 5.849], [-1.914, 6.307, 5.983], [-1.678, 7.997, 7.934], [0.048, 2.03, 7.453], [-0.022, 10.231, 7.37], [-4.124, 6.756, 7.659], [-4.112, 9.769, 7.741], [0.167, 6.053, 7.904], [-0.615, -0.129, 8.931], [-4.927, 3.833, 9.016], [0.983, 8.44, 9.129], [-0.452, 3.792, 9.377], [-5.217, 6.114, 9.906], [-2.385, 2.318, 10.037], [-1.318, 7.72, 10.681], [-4.399, 10.305, 10.415], [-6.929, 4.067, 10.5], [-3.787, 7.892, 10.803], [1.939, 4.352, 10.824], [-1.766, 5.248, 10.931], [-1.663, 10.169, 10.961], [0.76, 2.247, 10.946], [1.277, 6.711, 10.944], [-3.879, 3.856, 11.299], [2.765, 8.793, 11.354], [-1.804, 8.01, 13.272], [-4.225, 11.248, 13.088], [-5.166, 5.514, 13.092], [-4.721, 8.395, 13.073], [-2.694, 2.126, 13.2], [0.638, 4.651, 13.215], [-1.362, 10.964, 13.278], [0.229, 1.676, 13.227], [-2.172, 4.978, 13.283], [1.03, 7.57, 13.248], [-0.16, 9.269, 15.166], [-6.846, 4.231, 15.123], [-0.98, 3.357, 15.166], [-3.523, 6.744, 15.06], [2.368, 5.908, 15.044], [2.766, 8.792, 15.114], [-3.897, 3.854, 15.183], [-6.412, 7.128, 15.011], [-0.583, 6.308, 15.124], [-3.099, 9.658, 15.084], [-2.648, 2.132, 17.031], [-5.186, 5.507, 17.026], [0.713, 4.638, 17.007], [-1.848, 7.976, 17.038], [-4.357, 11.33, 16.996], [1.077, 7.533, 17.014], [-1.409, 10.908, 17.039], [0.29, 1.733, 17.033], [-2.248, 5.124, 17.042], [-4.81, 8.39, 16.987], [-0.085, 9.204, 18.934], [-6.856, 4.227, 18.925], [-1.001, 3.422, 18.899], [-3.548, 6.738, 18.97], [2.314, 5.911, 18.932], [2.77, 8.788, 18.917], [-3.914, 3.815, 18.938], [-6.424, 7.157, 19.001], [-0.567, 6.3, 18.991], [-3.135, 9.67, 18.842]]}, "structure_relaxed_in_r2scan": {"lattice_angstrom": [[4.176, 8.351, 0.0], [-8.351, 4.176, 0.0], [-0.931, 2.44, 35.75]], "species": ["In", "Pt", "Pt", "Pt", "In", "Pt", "Pt", "In", "In", "In", "Pt", "Pt", "Pt", "Pt", "Ga", "Pt", "Ga", "Ga", "Ga", "Sb", "Pt", "Ga", "Pt", "Sb", "Sb", "Sb", "Pt", "Pt", "Sb", "Ga", "Ga", "Ga", "Ga", "Ga", "As", "As", "As", "As", "As", "Ga", "Ga", "Ga", "Ga", "Ga", "Sb", "Sb", "Sb", "Sb", "Sb", "Ga", "Ga", "Ga", "Ga", "Ga", "As", "As", "As", "As", "As", "Ga", "Ga", "Ga", "Ga", "Ga", "Sb", "Sb", "Sb", "Sb", "Sb", "Ga", "Ga", "Ga", "Ga", "Ga", "As", "As", "As", "As", "As", "Ga", "Ga", "Ga", "Ga", "Ga", "Pt", "Sb", "Sb", "Sb", "Sb", "Sb", "Ga", "Ga", "Pt", "Pt", "Pt", "As", "Pt", "Pt", "Pt", "Ga", "Pt", "As", "Ga", "As", "Ga", "Pt", "Pt", "In", "In", "In", "Pt", "In", "In", "Pt", "Pt", "Pt", "Pt", "Pt", "Pt", "Pt", "Pt", "Pt", "Pt", "Pt", "Pt", "Pt", "Pt", "In", "In", "In", "In", "In", "Pt", "Pt", "Pt", "Pt", "Pt", "Pt", "Pt", "Pt", "Pt", "Pt", "Pt", "Pt", "Pt", "Pt", "Pt"], "cartesian_positions_angstrom": [[-0.934, 5.538, -15.043], [-0.497, 8.436, -15.077], [-3.807, 6.064, -14.979], [-2.976, 11.792, -14.985], [2.49, 8.087, -14.928], [2.075, 5.05, -14.906], [-1.316, 2.591, -14.895], [-4.268, 2.99, -14.952], [-6.85, 6.233, -14.887], [-3.367, 8.908, -14.864], [0.822, 6.854, -13.107], [-2.061, 7.199, -12.969], [-4.649, 10.582, -12.998], [-5.437, 7.361, -12.876], [0.799, 4.383, -12.744], [-1.624, 4.422, -12.593], [-4.061, 5.341, -12.638], [-0.412, 8.98, -12.658], [-2.491, 11.853, -12.544], [-1.708, 1.889, -12.409], [-4.212, 2.965, -12.167], [-3.611, 8.613, -11.696], [-0.112, 0.374, -11.067], [2.11, 6.869, -10.766], [-6.869, 6.575, -10.649], [-1.589, 6.094, -10.506], [-4.256, 6.332, -10.202], [-3.687, 10.406, -10.105], [-1.037, 10.496, -9.901], [-0.041, 8.257, -8.781], [0.13, 4.233, -8.928], [-4.072, 8.418, -8.687], [-4.25, 4.449, -8.624], [-4.1, 12.342, -8.585], [-6.275, 4.262, -7.137], [2.122, 4.26, -7.317], [2.074, 8.347, -7.318], [-2.048, 4.091, -7.401], [-2.055, 8.246, -7.211], [-2.079, 10.407, -5.9], [-6.277, 6.39, -5.883], [2.084, 6.292, -5.909], [-2.096, 2.072, -5.935], [-2.074, 6.148, -5.919], [-4.176, 2.088, -4.326], [-4.176, 6.264, -4.326], [-4.176, 10.439, -4.326], [0.0, 2.088, -4.326], [0.0, 6.264, -4.326], [-4.176, 4.176, -2.748], [-4.176, 8.351, -2.748], [0.0, 0.0, -2.748], [0.0, 4.176, -2.748], [0.0, 8.351, -2.748], [-6.264, 4.176, -1.374], [2.088, 4.176, -1.374], [2.088, 8.351, -1.374], [-2.088, 4.176, -1.374], [-2.088, 8.351, -1.374], [-2.088, 10.439, 0.0], [-6.264, 6.264, 0.0], [2.088, 6.264, 0.0], [-2.088, 2.088, 0.0], [-2.088, 6.264, 0.0], [-4.176, 2.088, 1.579], [-4.176, 6.264, 1.579], [-4.176, 10.439, 1.579], [0.0, 2.088, 1.579], [0.0, 6.264, 1.579], [-4.176, 4.176, 3.158], [-4.176, 8.351, 3.158], [0.0, 0.0, 3.158], [0.0, 4.176, 3.158], [0.0, 8.351, 3.158], [-6.264, 4.176, 4.531], [2.088, 4.176, 4.531], [2.088, 8.351, 4.531], [-2.088, 4.176, 4.531], [-2.088, 8.351, 4.531], [-2.169, 10.375, 5.95], [-6.309, 6.276, 5.838], [2.002, 6.248, 5.955], [-2.094, 2.12, 5.826], [-2.014, 6.239, 6.031], [-2.322, 6.069, 8.509], [-0.045, 2.178, 7.399], [0.02, 10.298, 7.409], [-4.464, 7.158, 7.557], [-4.246, 10.028, 7.627], [0.302, 6.193, 8.091], [-0.517, 0.07, 8.903], [-4.66, 4.009, 8.953], [1.048, 8.601, 9.159], [-0.462, 3.873, 9.401], [-4.952, 6.257, 9.9], [-2.314, 2.353, 10.187], [-1.258, 7.844, 10.644], [-4.321, 10.504, 10.325], [-6.752, 4.191, 10.341], [-3.697, 8.16, 10.819], [2.04, 4.485, 10.788], [-1.781, 5.347, 10.915], [-1.575, 10.285, 10.962], [0.958, 2.343, 10.875], [1.311, 6.813, 10.96], [-3.902, 3.867, 11.366], [2.864, 8.766, 11.35], [-1.778, 7.988, 13.262], [-4.187, 11.223, 13.09], [-5.176, 5.515, 13.139], [-4.695, 8.342, 13.089], [-2.655, 2.106, 13.202], [0.658, 4.652, 13.185], [-1.356, 10.927, 13.345], [0.305, 1.747, 13.135], [-2.161, 4.998, 13.272], [1.051, 7.56, 13.291], [-0.129, 9.247, 15.17], [-6.848, 4.249, 15.109], [-0.987, 3.332, 15.158], [-3.51, 6.744, 15.083], [2.401, 5.873, 15.01], [2.832, 8.81, 15.052], [-3.871, 3.865, 15.16], [-6.427, 7.147, 15.039], [-0.572, 6.276, 15.117], [-3.087, 9.63, 15.091], [-2.643, 2.112, 17.011], [-5.185, 5.496, 17.013], [0.704, 4.629, 17.0], [-1.821, 7.955, 17.015], [-4.358, 11.317, 16.964], [1.123, 7.509, 16.973], [-1.4, 10.913, 17.001], [0.296, 1.721, 17.033], [-2.243, 5.107, 17.039], [-4.804, 8.389, 16.979], [-0.091, 9.175, 18.899], [-6.864, 4.186, 18.89], [-1.018, 3.401, 18.88], [-3.541, 6.728, 18.932], [2.338, 5.903, 18.916], [2.764, 8.782, 18.885], [-3.912, 3.793, 18.902], [-6.415, 7.167, 18.965], [-0.544, 6.296, 18.954], [-3.11, 9.652, 18.796]]}}, {"contact_face": "(100)", "contact_strains_percent": [4.0, 4.0], "area_angstrom2": 69.7, "formula": "As16Ga36In12Pt42Sb20", "electron_barrier_eV": 0.02, "hole_barrier_eV": 0.39, "interface_energy_J_per_m2": 0.06, "rough_electron_barriers_at_the_semiconductors_upper_and_lower_faces_from_the_field_in_its_middle_eV": [-0.08, 0.13], "depth_of_the_deepest_atom_whose_bonding_differs_from_the_bulks_angstrom": 4.6, "k_mesh": [4, 4, 1], "largest_force_eV_per_angstrom": 0.085, "relaxation_settled": true, "thickest_mixed_layer_angstrom": 2.7, "contact_atoms": 54, "contact_atoms_over_3.6_angstrom_from_the_semiconductors": 29, "structure_from_the_learned_potential": {"lattice_angstrom": [[8.351, 0.0, 0.0], [0.0, 8.351, 0.0], [2.399, -2.549, 39.133]], "species": ["In", "Pt", "In", "Pt", "Pt", "In", "In", "Pt", "Ga", "Pt", "Pt", "Pt", "Ga", "Ga", "Sb", "Pt", "Sb", "Pt", "Sb", "Sb", "Pt", "Ga", "Ga", "Ga", "Ga", "As", "As", "As", "As", "Ga", "Ga", "Ga", "Ga", "Sb", "Sb", "Sb", "Sb", "Ga", "Ga", "Ga", "Ga", "As", "As", "As", "As", "Ga", "Ga", "Ga", "Ga", "Sb", "Sb", "Sb", "Sb", "Ga", "Ga", "Ga", "Ga", "As", "As", "As", "As", "Ga", "Ga", "Ga", "Ga", "Sb", "Sb", "Sb", "Sb", "Ga", "Ga", "Ga", "Ga", "As", "As", "As", "As", "Ga", "Ga", "Ga", "Ga", "Sb", "Sb", "Sb", "Sb", "Pt", "Pt", "Pt", "Pt", "Pt", "Pt", "Pt", "Pt", "Ga", "Pt", "Pt", "Pt", "Pt", "In", "In", "In", "In", "Pt", "Pt", "Pt", "Pt", "Pt", "Pt", "Pt", "Pt", "In", "In", "In", "In", "Pt", "Pt", "Pt", "Pt", "Pt", "Pt", "Pt", "Pt", "Pt", "Pt", "Pt", "Pt"], "cartesian_positions_angstrom": [[3.926, 2.394, -14.228], [5.863, 4.461, -14.205], [7.942, 6.343, -14.188], [6.176, 0.279, -14.121], [1.635, 4.551, -14.074], [8.013, 2.572, -14.031], [3.752, 6.571, -13.988], [1.806, 0.456, -13.878], [8.118, 0.133, -12.371], [3.502, 4.158, -12.175], [5.848, 6.524, -12.101], [1.49, 6.568, -12.056], [5.212, 0.52, -11.929], [6.122, 3.99, -11.83], [2.294, 1.834, -11.553], [0.453, 3.833, -11.454], [3.828, 6.133, -10.406], [4.773, 2.323, -10.401], [7.893, 6.255, -10.329], [7.44, 1.874, -10.262], [2.174, 8.053, -9.754], [0.084, 4.088, -8.782], [4.276, 0.593, -8.754], [4.271, 4.031, -8.702], [8.265, 8.316, -8.52], [6.172, 8.326, -7.228], [6.344, 4.19, -7.316], [2.077, 0.029, -7.234], [2.142, 4.177, -7.372], [6.264, 6.221, -5.893], [6.27, 2.116, -5.909], [2.089, 6.228, -5.924], [2.081, 2.175, -5.908], [8.351, 6.264, -4.326], [0.0, 2.088, -4.326], [4.176, 6.264, -4.326], [4.176, 2.088, -4.326], [0.0, 0.0, -2.748], [0.0, 4.176, -2.748], [4.176, 0.0, -2.748], [4.176, 4.176, -2.748], [6.264, 8.351, -1.374], [6.264, 4.176, -1.374], [2.088, 0.0, -1.374], [2.088, 4.176, -1.374], [6.264, 6.264, 0.0], [6.264, 2.088, 0.0], [2.088, 6.264, 0.0], [2.088, 2.088, 0.0], [8.351, 6.264, 1.579], [0.0, 2.088, 1.579], [4.176, 6.264, 1.579], [4.176, 2.088, 1.579], [0.0, 0.0, 3.158], [0.0, 4.176, 3.158], [4.176, 0.0, 3.158], [4.176, 4.176, 3.158], [6.264, 8.351, 4.531], [6.264, 4.176, 4.531], [2.088, 0.0, 4.531], [2.088, 4.176, 4.531], [6.262, 6.27, 5.898], [6.262, 2.085, 5.904], [2.086, 6.264, 5.894], [2.086, 2.087, 5.903], [4.17, 6.269, 7.482], [0.002, 6.269, 7.483], [4.173, 2.076, 7.497], [-0.0, 2.076, 7.498], [4.182, 4.18, 9.046], [-0.008, 4.179, 9.047], [4.167, -0.01, 9.082], [0.012, -0.01, 9.084], [2.086, 4.214, 10.426], [6.262, 8.276, 10.46], [6.262, 4.179, 10.46], [2.089, 8.3, 10.53], [2.082, 2.097, 11.694], [6.251, 2.047, 11.705], [6.255, 6.223, 11.93], [2.084, 6.21, 11.992], [8.054, 1.96, 13.706], [4.439, 1.961, 13.702], [8.31, 6.207, 13.698], [4.2, 6.21, 13.704], [2.072, 3.131, 13.86], [8.315, 4.123, 15.312], [4.179, 4.125, 15.318], [0.06, 8.258, 15.342], [4.088, 8.265, 15.344], [2.08, 6.145, 15.486], [6.255, 6.163, 15.512], [6.24, 2.045, 15.654], [2.067, 1.486, 15.668], [0.147, 1.968, 17.302], [3.976, 1.968, 17.312], [8.339, 6.142, 17.365], [4.182, 6.149, 17.371], [6.251, 8.226, 17.322], [2.068, 4.068, 17.332], [6.251, 4.1, 17.39], [2.08, 7.999, 17.611], [-0.078, 8.227, 19.288], [-0.017, 4.001, 19.264], [4.233, 8.233, 19.299], [4.161, 4.01, 19.259], [6.234, 1.956, 19.214], [6.271, 6.148, 19.285], [2.047, 1.935, 19.326], [2.095, 5.985, 19.366], [6.25, 8.204, 21.264], [6.226, 4.04, 21.158], [2.096, 8.147, 21.158], [2.073, 4.006, 21.258], [-0.077, 1.904, 21.193], [-0.012, 6.11, 21.202], [4.143, 1.943, 21.191], [4.229, 6.133, 21.222], [0.05, 8.134, 23.116], [-0.08, 4.022, 23.059], [4.149, 8.223, 23.191], [4.18, 4.095, 23.152], [6.158, 2.0, 23.094], [6.288, 6.064, 23.217], [2.04, 1.873, 23.021], [2.197, 6.12, 23.129]]}, "structure_relaxed_in_r2scan": {"lattice_angstrom": [[8.351, 0.0, 0.0], [0.0, 8.351, 0.0], [2.427, -2.527, 39.119]], "species": ["In", "Pt", "In", "Pt", "Pt", "In", "In", "Pt", "Ga", "Pt", "Pt", "Pt", "Ga", "Ga", "Sb", "Pt", "Sb", "Pt", "Sb", "Sb", "Pt", "Ga", "Ga", "Ga", "Ga", "As", "As", "As", "As", "Ga", "Ga", "Ga", "Ga", "Sb", "Sb", "Sb", "Sb", "Ga", "Ga", "Ga", "Ga", "As", "As", "As", "As", "Ga", "Ga", "Ga", "Ga", "Sb", "Sb", "Sb", "Sb", "Ga", "Ga", "Ga", "Ga", "As", "As", "As", "As", "Ga", "Ga", "Ga", "Ga", "Sb", "Sb", "Sb", "Sb", "Ga", "Ga", "Ga", "Ga", "As", "As", "As", "As", "Ga", "Ga", "Ga", "Ga", "Sb", "Sb", "Sb", "Sb", "Pt", "Pt", "Pt", "Pt", "Pt", "Pt", "Pt", "Pt", "Ga", "Pt", "Pt", "Pt", "Pt", "In", "In", "In", "In", "Pt", "Pt", "Pt", "Pt", "Pt", "Pt", "Pt", "Pt", "In", "In", "In", "In", "Pt", "Pt", "Pt", "Pt", "Pt", "Pt", "Pt", "Pt", "Pt", "Pt", "Pt", "Pt"], "cartesian_positions_angstrom": [[3.912, 2.337, -14.252], [5.81, 4.459, -14.196], [7.94, 6.337, -14.205], [6.117, 0.227, -14.132], [1.619, 4.556, -14.082], [8.002, 2.562, -14.02], [3.78, 6.595, -13.979], [1.773, 0.446, -13.924], [8.105, 0.128, -12.42], [3.511, 4.137, -12.234], [6.003, 6.501, -12.052], [1.594, 6.57, -12.07], [5.246, 0.487, -11.896], [6.128, 3.985, -11.818], [2.329, 1.805, -11.573], [0.492, 3.839, -11.452], [3.868, 6.12, -10.445], [4.812, 2.328, -10.414], [8.016, 6.309, -10.278], [7.486, 1.874, -10.298], [2.178, 8.019, -9.74], [0.065, 4.114, -8.79], [4.269, 0.625, -8.773], [4.26, 4.0, -8.733], [8.244, 8.385, -8.492], [6.139, 8.33, -7.218], [6.325, 4.202, -7.315], [2.051, 0.016, -7.238], [2.13, 4.17, -7.384], [6.266, 6.22, -5.895], [6.265, 2.123, -5.916], [2.086, 6.212, -5.937], [2.079, 2.166, -5.923], [8.351, 6.264, -4.326], [0.0, 2.088, -4.326], [4.176, 6.264, -4.326], [4.176, 2.088, -4.326], [0.0, 0.0, -2.748], [0.0, 4.176, -2.748], [4.176, 0.0, -2.748], [4.176, 4.176, -2.748], [6.264, 8.351, -1.374], [6.264, 4.176, -1.374], [2.088, 0.0, -1.374], [2.088, 4.176, -1.374], [6.264, 6.264, 0.0], [6.264, 2.088, 0.0], [2.088, 6.264, 0.0], [2.088, 2.088, 0.0], [8.351, 6.264, 1.579], [0.0, 2.088, 1.579], [4.176, 6.264, 1.579], [4.176, 2.088, 1.579], [0.0, 0.0, 3.158], [0.0, 4.176, 3.158], [4.176, 0.0, 3.158], [4.176, 4.176, 3.158], [6.264, 8.351, 4.531], [6.264, 4.176, 4.531], [2.088, 0.0, 4.531], [2.088, 4.176, 4.531], [6.263, 6.27, 5.914], [6.263, 2.082, 5.917], [2.086, 6.262, 5.907], [2.087, 2.086, 5.914], [4.17, 6.27, 7.497], [0.004, 6.269, 7.498], [4.172, 2.075, 7.506], [0.003, 2.074, 7.506], [4.19, 4.177, 9.068], [-0.014, 4.176, 9.069], [4.166, -0.009, 9.106], [0.006, -0.009, 9.107], [2.089, 4.218, 10.435], [6.261, 8.277, 10.471], [6.263, 4.18, 10.472], [2.086, 8.3, 10.544], [2.094, 2.103, 11.729], [6.255, 2.045, 11.726], [6.258, 6.224, 11.96], [2.087, 6.202, 12.023], [8.042, 1.968, 13.724], [4.44, 1.974, 13.704], [8.324, 6.217, 13.669], [4.201, 6.22, 13.675], [2.065, 3.131, 13.905], [8.3, 4.152, 15.32], [4.198, 4.151, 15.324], [0.028, 8.253, 15.337], [4.124, 8.262, 15.332], [2.085, 6.214, 15.53], [6.257, 6.154, 15.525], [6.231, 2.011, 15.655], [2.065, 1.426, 15.645], [0.143, 1.973, 17.308], [3.966, 1.962, 17.313], [8.337, 6.141, 17.38], [4.188, 6.15, 17.383], [6.254, 8.214, 17.331], [2.067, 4.063, 17.292], [6.256, 4.094, 17.397], [2.08, 8.007, 17.651], [-0.099, 8.224, 19.282], [-0.014, 4.004, 19.265], [4.255, 8.238, 19.297], [4.155, 4.006, 19.25], [6.223, 1.964, 19.211], [6.266, 6.152, 19.298], [2.042, 1.943, 19.313], [2.102, 5.946, 19.349], [6.256, 8.219, 21.283], [6.226, 4.025, 21.137], [2.091, 8.15, 21.131], [2.079, 3.992, 21.258], [-0.077, 1.897, 21.175], [-0.004, 6.115, 21.184], [4.124, 1.944, 21.19], [4.221, 6.144, 21.204], [0.075, 8.136, 23.116], [-0.072, 4.02, 23.036], [4.141, 8.248, 23.174], [4.183, 4.107, 23.14], [6.156, 2.03, 23.08], [6.283, 6.051, 23.145], [2.021, 1.873, 23.026], [2.182, 6.122, 23.094]]}}], "notes_on_the_results": {"notes": ["at electron barriers under 0.19 eV the Fermi level is inside r²SCAN's own conduction band, whose electrons may hold the barrier up", "at hole barriers under −0.03 eV the Fermi level is inside r²SCAN's own valence band, whose holes may hold the barrier up", "in all of its cells the two crystals have mixed, so the interface isn't abrupt: the barrier there is that of the mixed layer found, and not of the contact's own crystal and face, and the interface energy includes the heat of that reaction, as far as this thin cell and short search let it go", "the search could add or remove atoms at the chemical potentials given, as if from a reservoir, and the interface energy includes what that gained; had the two crystals been their only source, with pure elements left over or the alloy's proportions shifted, the same cells would give 0.28 J/m², or less if those elements reacted in turn", "along (001) this ordered alloy is a stack of pure planes, and the search tried only three of each face's four endings, so which parent compound's layer meets the contact, and a surplus of up to a plane, may come from that limit or from only a slight preference"]}, "run_times": ["structure search with the learned potential PET-MAD, 6 runs (123 to 157 atoms): 530 to 1,022 s each on 16 vCPUs (AMD EPYC).", "r²SCAN relaxation in our DFT code, 4 runs (123 to 157 atoms): 189 to 651 s each on 16 vCPUs (Intel Xeon).", "r²SCAN single point in our DFT code (123 atoms): 735 s on 16 vCPUs (Intel Xeon).", "r²SCAN single point in our DFT code, 2 runs (147 to 157 atoms): 185 to 272 s each on 60 vCPUs (AMD EPYC).", "r²SCAN single point in our DFT code (126 atoms): 392 s on 16 vCPUs (Intel Xeon)."]}